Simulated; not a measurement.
{"formula": "AgCd2(BO3)2", "space_group": "P-1", "property": "magnetic ground state among collinear orders", "method": {"name": "r²SCAN", "program": "dft", "known_error": "On insulators without a U in our tests, it told rightly whether a magnet has a net moment or is an antiferromagnet in 124 of 135, missed measured ordered moments by 0.4 μB on average, and gave an order to 9 of 22 that really have none. Its competing phases and elements may have used any of our builds. Put on one zero, their energies agreed within 0.13 meV per atom in nine of ten, but about one magnetic run in fifty ended in another state."}, "notes": ["The moments are spins alone, and a site's is that within a sphere whose radius is about 0.4 of its atom's shortest bond.", "A label such as O2 counts that element's sites, in the structure's order."], "caution": "Some of these results are doubtful; see the notes after them.", "values": {"magnetic_order": "antiferromagnetic", "kind_of_order_is_decided_in_this_method": true, "net_moment_μB_per_formula_unit": 0.0, "site_moments_μB": {"Ag": [0.43, -0.43], "O2": [0.1, -0.1], "O3": [0.09, -0.09]}, "list_of_orders": [{"order": "the ground state's order (spins opposed in none of the Ag–Ag pairs at 4.82 Å, none at 5.49 Å and all at 5.99 Å)", "energy_meV_per_magnetic_atom": -5.0}, {"order": "spins opposed in none of the Ag–Ag pairs at 4.82 Å, all at 5.49 Å and none at 5.99 Å", "energy_meV_per_magnetic_atom": -4.3}, {"order": "spins opposed in all of the Ag–Ag pairs at 4.82 Å, none at 5.49 Å and all at 5.99 Å", "energy_meV_per_magnetic_atom": -3.6}, {"order": "spins opposed in all of the Ag–Ag pairs at 4.82 Å, all at 5.49 Å and none at 5.99 Å", "energy_meV_per_magnetic_atom": -1.9}, {"order": "parallel spins", "energy_meV_per_magnetic_atom": 0}]}, "structure": {"cell": {"a": 4.824, "b": 5.493, "c": 5.985, "alpha": 96.72, "beta": 111.96, "gamma": 111.88}, "sites": [["Ag", "1a", 0, 0, 0], ["Cd", "2i", 0.4282, 0.6579, 0.2637], ["B", "2i", 0.2801, 0.7339, 0.7485], ["O", "2i", 0.1313, 0.5164, 0.8222], ["O", "2i", 0.2212, 0.9594, 0.7566], ["O", "2i", 0.4758, 0.2657, 0.3256]], "relaxed_in": "r²SCAN", "starting_structure": "a calculated one from the Alexandria database"}, "ground_state": {"method": "r²SCAN", "program": "dft", "energy_above_hull_meV_per_atom": 50}, "notes_on_the_results": {"notes": ["By their coarse meshes of k-points, the list's energies can be several meV off.", "Spins are parallel out to 5.80 Å, and opposed in all of the Ag–Ag pairs at 5.99 Å and in all at 6.12 Å. The spins form alternating (001) layers, 5.3 Å apart.", "This is the lowest state found from nine collinear starts. The list's distances and energies, per Ag, are from rougher runs with fewer k-points, on the structure relaxed from parallel spins. With the full k-points, and relaxed only where that promised a gain, this state lies 5.0 meV per Ag below parallel spins. Relaxing this order promised next to no gain, so its structure is the one to which the parallel start relaxed. The list leaves out further states, from −1.8 up.", "Without a U, the gap in r²SCAN of a compound with moments on an open d shell can be several times too narrow."]}}